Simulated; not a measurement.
{"formula": "TiVRhAl", "space_group": "F-43m", "property": "band gap and magnetic moments under pressure", "method": {"name": "r²SCAN, from cells of slightly less and more volume with the shape and atoms relaxed, at 0 K", "program": "dft", "known_error": "In our tests of r²SCAN on nine mostly stiff crystals without moments, the gap's dE/d ln V was on average 1.0 eV from the measured one and its dE/dP 7 meV per GPa, though a soft crystal's error per GPa can be many times that, and those tests say nothing of a magnet's slopes."}, "notes": ["The remaining notes are on the crystal's structure and ground state.", "In an intermetallic compound, boride, carbide or silicide of a transition metal, the gap in r²SCAN can be too wide as well as too narrow.", "r²SCAN can choose the wrong magnetic order, or give one to a crystal that really has none."], "caution": "Some of these results are doubtful; see the notes after them.", "values": {"gap_slope_with_pressure_meV_per_GPa": -7.4, "gap_slope_with_log_volume_eV": 1.28, "least_direct_gap_slope_with_log_volume_eV": -0.76, "log_moment_slope_with_log_volume": 0.3, "hydrostatic_bulk_modulus_GPa": 173}, "structure": {"cell": {"a": 6.148}, "sites": [["Ti", "4a", 0, 0, 0], ["V", "4c", 0.25, 0.25, 0.25], ["Rh", "4d", 0.75, 0.75, 0.75], ["Al", "4b", 0.5, 0.5, 0.5]], "relaxed_in": "r²SCAN", "starting_structure": "a calculated one from the Alexandria database"}, "ground_state": {"method": "r²SCAN", "program": "dft", "energy_above_hull_meV_per_atom": 0, "band_gap_eV": 0.44, "magnetic_order": "ferromagnetic"}, "notes_on_the_results": {"notes": ["With 2% less and more volume (steps of 0.02 in ln V), and the shape and atoms relaxed, in the same magnetic order, the pressure changes by +3.60 and −3.31 GPa, which is a bulk modulus of 173 GPa.", "The r²SCAN gap changes by −26 meV when squeezed and by +25 meV when stretched, so dE/d ln V is 1.28 eV and dE/dP is −7.4 meV per GPa.", "The least direct gap changes by +15 meV when squeezed and by −15 meV when stretched, so its dE/d ln V is −0.76 eV and its dE/dP is 4.4 meV per GPa.", "The integral of the spin density's size, which is 0.84 μB per atom, changes by −0.58% when squeezed and by +0.60% when stretched, so d ln m/d ln V is 0.30. The net moment doesn't change.", "A slope of under 1 eV in the volume is within the method's error, so even its sign is unsure."]}, "run_times": {"this_property": ["r²SCAN relaxation in a fixed cell, 3 runs (4 atoms, 9×9×9 k-mesh, spin-polarised, 1 step): 10 to 12 s each on 4 vCPUs (AMD EPYC), summing to 33 s.", "r²SCAN single point with band energies, 3 runs (4 atoms, 9×9×9 k-mesh, bands at 35 k-points, spin-polarised): 10 to 11 s each on 4 vCPUs (AMD EPYC), summing to 32 s.", "Together these used 4.3 vCPU-minutes."]}}